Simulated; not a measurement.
{"formula": "GeV4Se8", "space_group": "I-4m2", "property": "magnetic ground state among collinear orders", "method": {"name": "r²SCAN", "program": "dft", "known_error": "On metals of V to Ni other than oxides and halides in our tests, it told rightly whether a magnet has a net moment or is an antiferromagnet in 82 of 96, made strong magnets' net moments 14% too large on average, and gave moments to 13 of 22 that have no magnetic order. Its competing phases and elements may have used any of our builds. Put on one zero, their energies agreed within 0.13 meV per atom in nine of ten, but about one magnetic run in fifty ended in another state."}, "notes": ["The moments are spins alone, and a site's is that within a sphere whose radius is about 0.4 of its atom's shortest bond.", "A label such as Se2 counts that element's sites, in the structure's order.", "The polarisation is averaged over about 0.1 eV.", "Moments that are too large can reverse the polarisation's sign, as they do in iron.", "In our tests r²SCAN made most magnetic metals' net moments too large, a few by over half. A weak moment can be several times too large, and even a large one may not be real.", "Without a U, r²SCAN can turn an insulating sulfide or selenide with moments into a metal, as r²SCAN did GaV₄S₈ in our tests, though most such metals had no gap in HSE06 either."], "caution": "Some of these results are doubtful; see the notes after them.", "structure": {"cell": {"a": 7.421, "c": 10.172}, "sites": [["Ge", "2a", 0, 0, 0], ["V", "8i", 0.2261, 0, 0.3982], ["Se", "8i", 0.244, 0, 0.6343], ["Se", "8i", 0.2742, 0, 0.1343]], "relaxed_in": "r²SCAN", "starting_structure": "a calculated one from the Materials Project"}, "values": {"magnetic_order": "ferromagnetic", "kind_of_order_is_decided_in_this_method": false, "net_moment_μB_per_formula_unit": 7.65, "magnetisation_T": 0.32, "site_moments_μB": {"Ge": 0.03, "V": 1.78, "Se2": -0.07, "Se1": -0.12}, "spin_polarisation_at_fermi_level_percent": 84, "list_of_orders_from_another_structure_or_filling": [{"order": "spins opposed in none of the V–V pairs at 3.09 Å, none at 3.12 Å and all at 4.17 Å", "energy_meV_per_magnetic_atom": -31}, {"order": "spins opposed in none of the V–V pairs at 3.09 Å, none at 3.12 Å and 1/3 at 4.17 Å", "energy_meV_per_magnetic_atom": -28}, {"order": "spins opposed in 2/3 of the V–V pairs at 3.09 Å, 2/3 at 3.12 Å and none at 4.17 Å", "energy_meV_per_magnetic_atom": -26}, {"order": "spins opposed in 2/3 of the V–V pairs at 3.09 Å, 1/3 at 3.12 Å and all at 4.17 Å", "energy_meV_per_magnetic_atom": -17.7}, {"order": "spins opposed in none of the V–V pairs at 3.09 Å, all at 3.12 Å and all at 4.17 Å", "energy_meV_per_magnetic_atom": 0}]}, "ground_state": {"method": "r²SCAN", "program": "dft", "energy_above_hull_meV_per_atom": 0}, "notes_on_the_results": {"notes": ["The magnetic order is undecided.", "By their coarse meshes of k-points, the list's energies can be several meV off.", "The runs in the list of orders may have had another structure, spin state or filling of the orbitals than the ground state, so their energies needn't measure the coupling of its spins.", "The starting structure has space group R3m with 13 atoms in the primitive cell.", "This is the lowest state found from 14 collinear starts and from another calculation's result. The list's distances and energies, per V, are from rougher runs with fewer k-points, on the structure to which parallel spins first relaxed. With the two compared states relaxed and with the full k-points, the best other state (spins opposed in none of the pairs at 3.09 Å, none at 3.12 Å and 1/3 at 4.17 Å) lies 13.8 meV per V higher. The two may differ in their structure, moments or orbitals as well as their order, so that needn't be a coupling of the spins, and the lead may be smaller. The list leaves out further states.", "Parallel spins end 95 meV per V lower from a later start than from an earlier one, which may come from another structure, other moments or another filling of the orbitals.", "It isn't a half-metal: the majority spin has a gap of 0.15 eV, but the Fermi level lies 0.25 eV above it.", "The search for the ground state also went on from the structure and moments of another calculation of this crystal, which had ended lower than its usual starts, and whose times aren't counted here. That calculation began from its own structure, in space group F-43m, which may have been a measured one."]}}